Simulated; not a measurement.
{"formula": "TaRhP", "space_group": "Pnma", "property": "surface energy and work function", "of": {"face": "(1 0 0)", "termination": "Ta, with Rh at 0.75 Å beneath it as cut"}, "method": {"name": "r²SCAN on a slab", "program": "dft", "known_error": "In our r²SCAN tests, work functions were 0.2 eV too low on average and up to 0.7 (37 faces of 16 crystals), and five elements' mean surface energies within 21% of measurement; compounds' are untested."}, "notes": ["The surface stress is rough: in our test on one face of a metal, it went from 0.8 to 1.9 N/m with the mesh and the thickness.", "The cut breaks 22.5 Ta–Rh (2.91 to 2.92 Å), 15.0 Ta–P (2.65 Å), 15.0 Ta–Ta (3.04 to 3.38 Å), 7.5 Rh–P (2.47 Å) and 7.5 Rh–Rh (2.80 Å) bonds per nm², for the two new faces together.", "The slab is bare and stoichiometric. A learned potential (PET-OMat) chose its cut and starting positions, from which r²SCAN relaxed it. A reconstruction may have been missed, and no other thickness was tried.", "The values leave out spin–orbit coupling."], "structure": {"cell": {"a": 6.318, "b": 3.73, "c": 7.161}, "sites": [["Ta", "4c", 0.0302, 0.25, 0.1655], ["Rh", "4c", 0.1495, 0.25, 0.5629], ["P", "4c", 0.265, 0.25, 0.8729]], "relaxed_in": "r²SCAN", "starting_structure": "a calculated one from the Materials Project", "slab": {"atoms": 24, "thickness_A": 12.6, "surface_cell": {"a": 3.73, "b": 7.16, "gamma": 90.0}}}, "values": {"surface_energy_J_per_m2": 2.18, "work_function_eV": 3.89, "tensile_surface_stress_averaged_over_directions_N_per_m": -2.4, "outer_atoms_move_out_from_slab_middle_A": {"Ta": -0.49}}, "ground_state": {"method": "r²SCAN", "program": "dft", "energy_above_hull_meV_per_atom": 32, "magnetic_order": "none"}, "run_times": {"this_property": ["The learned potential PET-OMat, first guess at the structure, which DFT may not use (12 atoms): 8 s on 4 vCPUs (AMD EPYC).", "The learned potential PET-OMat, screening and relaxations of candidate slabs, 3 runs (at most 112 atoms): from 40 s (1 face) to 3.5 min (13 faces) on 16 vCPUs, summing to 5.2 min.", "r²SCAN relaxation in a fixed cell, 4 runs (cell with vacuum): from 55 s (24 atoms, 60 k-points, 7 steps) to 81 s (60 atoms, 24 k-points, 9 steps) on 16 vCPUs, summing to 4.4 min.", "r²SCAN single point, 2 runs: 3.7 min (12 atoms, 1,296 k-points) and 4.8 min (60 atoms, 48 k-points, cell with vacuum) on 4 vCPUs (Intel Xeon).", "r²SCAN single point, 5 runs: from 14 s (12 atoms, 1,320 k-points) to 76 s (24 atoms, 135 k-points, cell with vacuum) on 16 vCPUs (Intel Xeon), summing to 3.0 min.", "Together these used 3.9 vCPU-hours.", "These runs were for 4 cuts of its faces together."]}}